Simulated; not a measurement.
{"defect": "Hf in place of Ga", "passivant": "H", "place": "2.8 Å into the amorphous InGa₃Zn₂O₈ from interface 1, amorphous InGa₃Zn₂O₈ under amorphous HfO₂", "stack": "amorphous HfO₂ on amorphous InGa₃Zn₂O₈", "series": ["H beside an impurity on one Ga site of amorphous InGa₃Zn₂O₈ (at Ga12) in a stack of amorphous HfO₂ on amorphous InGa₃Zn₂O₈, by the impurity"], "model": "The clean cell has 260 atoms and is 11.0 × 11.0 Å in the plane. It repeats 14 Å of amorphous InGa₃Zn₂O₈ and 12 Å of amorphous HfO₂, with no vacuum. The periodic stack has 14 Å of amorphous InGa₃Zn₂O₈ and 12 Å of amorphous HfO₂, with two abrupt interfaces and no hydrogen. Both glasses were melted and quenched together, with walls to keep their cations from mixing, on the learned potential NEP89, and then annealed on the learned potential PET-MAD, while a restraint kept the layers from polarising along the normal. This one was chosen from 8 that r²SCAN relaxed, by their energies, gaps, built-in fields and odd coordinations. It was quenched as InGaZnO₄, and Ga then replaced half of the In, evenly in depth and on the sites with fewer neighbours. r²SCAN aged it by keeping whichever of 601 local disturbances lowered it, and relaxed its atoms and its period at a fixed area. The glass rearranged on that replacement, with atoms moving by up to 2.3 Å, so a site may have other neighbours than in the InGaZnO₄ stack. It is one model of many possible local structures.", "method": "Plane-wave PAW DFT in our DFT code, with waves that fade out about a cutoff of 510 eV and end at 561, the one k-point (¼, ¼, ¼) and 0.01 eV of Gaussian smearing. The meta-GGA r²SCAN and the screened hybrid HSE06 each relaxed all the atoms, at a fixed lattice. The learned potential PET-MAD, which knows no charge, relaxed 44 starts of the bare defect and 74 with the passivant, and proposed their forms. Rough neutral single points, and then the relaxed states' orbitals, suggested which charges could be stable with the Fermi level between about 0.0 and 3.1 eV on HSE06's scale below. No charge past ±4 was tried, nor past ±2 in a cell that differs from the clean one only by an O atom or an added H. r²SCAN relaxed the likeliest forms, and any that were built by rule, with the charge +1 or 0 when bare and +2 or 0 with the passivant. In each charge that the bare defect or the passivated one held, it also relaxed any new form among the lowest two that another learned potential found from those forms and 32 or more distortions. For the bare and the passivated defect that search had two rounds, whose starts and forms are counted together, repeats included. The second had more and other distortions, and handed up to twice as many forms to r²SCAN. HSE06 relaxed the lowest of them, and further starts. Each charge's lowest state was then solved again with a free spin and a search for lower electronic states. A charge counts only if it stays at the defect, and its periodic images are removed by this study's own solution of Komsa and Pasquarello's model for layered dielectrics. The single points are only of the charges that HSE06 holds. So small a cell can't show a shallow level. A layer's band edges are calculated apart, in the same functional on a k-mesh, and lined up by the potential at its inner atoms. They are the bulk material's, and lack a thin layer's confinement, though a monolayer's are those of the lone sheet. A crystal's have r²SCAN's shift from spin–orbit coupling, which nothing else has, and a glass's lie in the tails of its bands. No energy has vibrations or temperature.", "known_errors": "Against 10 measured activation energies of H₂'s reaction with dangling bonds and of the H's loss, with zero-point terms, HSE06 was 0.35 eV off on average (16% of their size). That missed our marks, but beat predicting no change between like cases. The others' mean misses were: HISS 0.36 eV (17%), r²SCAN 0.39 eV (18%). At the Si and Ge of a channel, its barriers counted from H₂ in the gas were on average 0.33 eV too low (21%), and its energies to free an H atom 0.48 eV too high (18%). Some of the measured barriers count from H₂ dissolved in the oxide, which could move that first error by 0.1 eV (6%) either way. Those are all in Si, SiGe, SiC or SiO₂, and no other material's, passivant's or step's energy was checked. r²SCAN's anharmonic X–H stretches were on average 2.6% from 12 measured ones, some of them on free surfaces. That failed our check, as it did no better between like cases than predicting no change. Against 10 measured levels of dangling bonds at Si and SiC under SiO₂, HSE06 was 0.58 eV off on average (28% of the gap). That failed our check, as it did no better between like cases than predicting no change. On Si its +1/0 levels were on average 0.31 eV too low (28%), and its 0/−1 levels 0.13 eV too high (12%). On SiC those of a C adatom over a second-layer C, which may not be the measured centre, were 2.01 eV too high (62%). Against 46 measured levels of main-group defects in bulk crystals, placed in the middle of such stacks' channels, HSE06 gave a value for 43, and was 0.13 eV off on average (7% of the gap). That missed our marks, but beat predicting no change between like cases. Against 24 measured levels of transition metals placed likewise, HSE06 was 0.18 eV off on average (13% of the gap). That passed our check. Against 9 measured levels in insulators, which are less surely assigned, HSE06 gave a value for 7, and was 0.54 eV off on average (8% of the insulator's calculated gap), mostly too low. That missed our marks, but beat predicting no change between like cases. Against 36 measured valence offsets at insulators, HSE06 was 0.73 eV off on average (36% of their size), mostly too low. That missed our marks, but beat predicting no change between like cases. HSE06's isotropic hyperfine couplings were a median of 22% from 9 measured ones. That missed our marks, but beat predicting no change between like cases. A 4×4 k-mesh moved r²SCAN's formation energies of seven defects by up to 0.03 eV (about 1%) in a stack on Si that is 12 Å wide, and a Si vacancy's by 0.18 eV (about 5%) in one of 11 Å. The search for forms had one round unless the method says two, and it can miss a lower one, above all in a glass. After one round, a harder search put some charge over 0.1 eV lower in r²SCAN in 18 of 70 random defects, by 0.55 eV on average (19% of those formation energies) and up to 1.3. After two, a third round did so in 8 of 50 others, by 0.47 eV on average (23% of those formation energies) and up to 1.0. A state with fewer than two unpaired electrons had our DFT code's light search for lower electronic states, and its standard one lowered none of 180 such states. In 139 defects, VASP's r²SCAN levels on the same structures differed by 0.02 eV on average (0.8% of the first layer's HSE06 gap). In 73 cases drawn at random, a wider search from another seed found a passivated form over 0.1 eV lower in r²SCAN for 21, by up to 3.44 eV (74% of its binding energy). In 69 cases, VASP's r²SCAN binding energy on the same structures differed by 0.03 eV on average (0.5%).", "notes": ["The lone interstitial: In HSE06's charge +1 it brings the new bonds Ga3–O78, Zn51–O95 and O101–H261.", "In HSE06 the valence band of amorphous HfO₂ reaches into the gap of amorphous InGa₃Zn₂O₈, to 0.48 eV, so a level or a Fermi level under that lies in that band.", "Bare: In HSE06's charge +1 the stack has rebonded well beyond the defect, and an atom over 5 Å away has moved by over 1 Å. Its energy and levels include that rearrangement.", "Bare: None of the other charges that were tried gave HSE06 a deep level in that range. This cell can't show a shallow level.", "With the passivant: In HSE06's charge +2 the stack has rebonded well beyond the defect, and an atom over 5 Å away has moved by over 1 Å. Its energy and levels include that rearrangement.", "With the passivant: Other charges were tried only in r²SCAN, which gave none that HSE06 took up. This cell can't show a shallow level.", "The interstitial H that some binding energies count from isn't at the named place in every charge. In HSE06 its charge +1 lies 6.8 Å into the amorphous InGa₃Zn₂O₈.", "Bare: In HSE06's charge +1 the atoms that have moved or rebonded reach nearly or right across the cell, so that form may need its own periodic images. "], "conventions": "Edges, levels and orbitals count from each functional's own valence edge of amorphous InGa₃Zn₂O₈, where that layer comes nearest to the bare defect, though a lone interstitial inside that layer counts from the edge at its own place. A built-in field makes that edge vary with depth, which moves any energy that changes the charge. A binding energy is what it takes to remove the passivant, and a reaction energy is negative where passivation gives energy off. An energy at an edge or at mid-gap has the Fermi level there in amorphous InGa₃Zn₂O₈, and each defect in its lowest held charge. Atoms keep their numbers in the clean stack, added ones follow those, and z runs across the layers. Each near atom is at its periodic image nearest the defect, so a bond may cross the cell's edge. An IAO charge is an atom's charge in our DFT code's intrinsic atomic orbitals.", "band_edges_eV": {"HSE06": {"amorphous InGa₃Zn₂O₈": {"valence": 0.0, "conduction": 2.86}, "amorphous HfO₂": {"valence": 0.48, "conduction": 6.03}}, "HISS": {"amorphous InGa₃Zn₂O₈": {"valence": 0.0, "conduction": 3.81}, "amorphous HfO₂": {"valence": 0.51, "conduction": 6.87}}, "TASK": {"amorphous InGa₃Zn₂O₈": {"valence": 0.0, "conduction": 2.71}, "amorphous HfO₂": {"valence": 0.34, "conduction": 5.66}}, "r²SCAN": {"amorphous InGa₃Zn₂O₈": {"valence": 0.0, "conduction": 1.71}, "amorphous HfO₂": {"valence": 0.37, "conduction": 4.81}}}, "binding_energy_eV": {"against a free H atom": {"at the valence edge": {"HSE06": 5.88, "HISS": 6.31, "r²SCAN": 5.08}, "at mid-gap": {"HSE06": 4.45, "HISS": 4.41, "r²SCAN": 4.22}, "at the conduction edge": {"HSE06": 3.02, "HISS": 2.5, "r²SCAN": 3.37}}, "against interstitial H, as found at one place 4.9 Å into the amorphous InGa₃Zn₂O₈": {"at the valence edge, where HSE06 gives that the charge +1": {"HSE06": 0.06, "r²SCAN": 0.18}, "at mid-gap, where HSE06 gives that the charge +1": {"HSE06": 0.06, "r²SCAN": 0.18}, "at the conduction edge, where HSE06 gives that the charge +1": {"HSE06": 0.06, "r²SCAN": 0.18}}}, "reaction_energy_at_mid-gap_eV": {"exchanging atoms with H₂ molecules": {"HSE06": -2.18, "HISS": -2.15, "r²SCAN": -1.89}}, "effect on the gap of amorphous InGa₃Zn₂O₈": {"bare, it has the charge +1 across the gap, as a fixed charge or an ionised donor; with the passivant, it has the charge +2 across the gap, as a fixed charge or an ionised donor": ["HSE06", "HISS", "r²SCAN"]}, "lowest_held_charges_as_the_Fermi_level_rises_through_that_gap": {"bare": {"HSE06": ["+1"], "HISS": ["+1"], "TASK": ["+1"], "r²SCAN": ["+1"]}, "passivated": {"HSE06": ["+2"], "HISS": ["+2"], "r²SCAN": ["+2"]}}, "charge_transition_levels_eV": {"bare": "No deep level was found.", "passivated": "No deep level was found."}, "agreement_of_the_functionals": {"spread_of_the_binding_energy_at_mid-gap": "0.23 eV, or 5% of HSE06's binding energy", "all_give_the_reaction_with_the_elements_one_sign": true, "all_give_one_effect_on_the_gap": true}, "bare_at_mid-gap_in_HSE06": [{"charge": "+1", "net_spin_moment_mu_B": 0, "atoms": [{"atom": "Hf261", "bonds_angstrom": {"O227": 1.973, "O112": 1.977, "O212": 2.042, "O197": 2.144, "O237": 2.219, "O196": 2.272}, "iao_charge": 1.57}, {"atom": "Ga2", "bonds_angstrom": {"O212": 1.816, "O78": 1.819, "O249": 1.86, "O90": 1.877}, "bond_angles_degrees": [89.5, 95.5, 103.7, 106.2, 110.1, 140.9], "iao_charge": 1.09, "iao_charge_in_the_clean_stack": 1.06}, {"atom": "O91", "bonds_angstrom": {"Hf147": 1.982, "Hf144": 2.028, "In23": 2.28}, "bond_angles_degrees": [92.2, 100.3, 142.0], "iao_charge": -0.75, "iao_charge_in_the_clean_stack": -0.76}, {"atom": "O195", "bonds_angstrom": {"Ga15": 1.927, "Hf143": 2.116, "Hf144": 2.207}, "bond_angles_degrees": [91.0, 100.4, 103.4], "iao_charge": -0.79, "iao_charge_in_the_clean_stack": -0.8}, {"atom": "Ga8", "bonds_angstrom": {"O253": 1.82, "O119": 1.834, "O112": 1.838, "O235": 1.91}, "bond_angles_degrees": [88.0, 96.6, 108.8, 110.4, 113.6, 129.3], "iao_charge": 1.09, "iao_charge_in_the_clean_stack": 1.08}, {"atom": "O211", "bonds_angstrom": {"Ga29": 1.813, "Zn47": 1.912, "In26": 2.231}, "bond_angles_degrees": [88.2, 106.3, 113.1], "iao_charge": -0.95, "iao_charge_in_the_clean_stack": -0.91}, {"atom": "Ga20", "bonds_angstrom": {"O197": 1.796, "O83": 1.83, "O82": 1.89, "O218": 1.904}, "bond_angles_degrees": [87.5, 103.8, 105.0, 110.7, 119.1, 125.5], "iao_charge": 1.05, "iao_charge_in_the_clean_stack": 1.07}, {"atom": "O112", "bonds_angstrom": {"Ga8": 1.838, "Hf261": 1.977, "Zn42": 2.051}, "bond_angles_degrees": [88.5, 131.1, 137.4], "iao_charge": -0.88, "iao_charge_in_the_clean_stack": -0.83}], "new_bonds_angstrom": {"Zn51–O113": 2.05, "Zn57–O117": 2.06, "Zn60–O213": 1.96, "O64–Hf173": 2.27, "O112–Hf261": 1.98, "O137–Hf174": 2.26, "Hf171–O255": 2.64, "Hf178–O242": 2.1, "O196–Hf261": 2.27, "O197–Hf261": 2.14, "O212–Hf261": 2.04, "O227–Hf261": 1.97, "O237–Hf261": 2.22}, "broken_bonds_angstrom": {"Ga2–O91": 2.71, "Ga2–O195": 2.64, "Ga8–O211": 3.02, "Ga20–O112": 3.12, "In23–O114": 2.96, "Ga29–O197": 2.95, "Zn51–O209": 3.36, "Zn57–O237": 2.89, "O89–Hf173": 2.85, "O137–Hf170": 2.88, "Hf161–O213": 3.06, "Hf172–O242": 3.42}, "largest_move_of_a_host_atom_angstrom": {"within 5 Å": 1.07, "beyond": 1.21}, "included_correction_for_periodic_images_eV": -0.02}], "passivated_in_HSE06": [{"charge": "+2", "net_spin_moment_mu_B": 0, "atoms": [{"atom": "Hf261", "bonds_angstrom": {"O227": 1.94, "O196": 2.036, "O212": 2.055, "O113": 2.116, "O112": 2.157, "O237": 2.191}, "iao_charge": 1.54}, {"atom": "H262", "bonds_angstrom": {"O218": 0.997}, "iao_charge": 0.37}, {"atom": "Ga2", "bonds_angstrom": {"O212": 1.779, "O90": 1.822, "O78": 1.837, "O249": 1.865}, "bond_angles_degrees": [99.8, 103.3, 104.9, 108.5, 115.6, 125.3], "iao_charge": 1.05, "iao_charge_in_the_clean_stack": 1.06}, {"atom": "O91", "bonds_angstrom": {"Hf144": 2.001, "Hf147": 2.02, "In23": 2.26}, "bond_angles_degrees": [99.5, 99.5, 138.4], "iao_charge": -0.75, "iao_charge_in_the_clean_stack": -0.76}, {"atom": "O195", "bonds_angstrom": {"Ga15": 1.914, "Hf143": 2.064, "Hf144": 2.129}, "bond_angles_degrees": [93.4, 102.3, 107.4], "iao_charge": -0.77, "iao_charge_in_the_clean_stack": -0.8}, {"atom": "Ga8", "bonds_angstrom": {"O253": 1.848, "O235": 1.877, "O112": 1.888, "O119": 1.896}, "bond_angles_degrees": [89.0, 100.6, 110.9, 111.6, 117.6, 122.5], "iao_charge": 1.13, "iao_charge_in_the_clean_stack": 1.08}, {"atom": "O211", "bonds_angstrom": {"Ga29": 1.827, "Zn47": 1.898, "In26": 2.235}, "bond_angles_degrees": [88.2, 103.6, 117.1], "iao_charge": -0.95, "iao_charge_in_the_clean_stack": -0.91}, {"atom": "In23", "bonds_angstrom": {"O259": 2.098, "O113": 2.123, "O90": 2.227, "O91": 2.26, "O114": 2.274, "O196": 2.355}, "iao_charge": 1.17, "iao_charge_in_the_clean_stack": 1.18}], "new_bonds_angstrom": {"Zn42–O69": 2.03, "Zn57–O117": 2.08, "Zn60–O213": 2.12, "O64–Hf173": 2.26, "O73–Hf164": 2.5, "O112–Hf261": 2.16, "O113–Hf261": 2.12, "Hf171–O255": 2.55, "Hf178–O242": 2.09, "O196–Hf261": 2.04, "O212–Hf261": 2.06, "O218–H262": 1.0, "O227–Hf261": 1.94, "O237–Hf261": 2.19}, "broken_bonds_angstrom": {"Ga2–O91": 2.78, "Ga2–O195": 3.18, "Ga8–O211": 2.79, "In23–O212": 2.83, "In39–O181": 2.71, "Zn42–O112": 3.9, "Zn43–O69": 3.19, "Zn57–O237": 2.74, "Zn60–O109": 2.74, "O89–Hf173": 2.9, "Hf172–O242": 3.33}, "largest_move_of_a_host_atom_angstrom": {"within 5 Å": 1.46, "beyond": 1.14}, "included_correction_for_periodic_images_eV": 0.02, "near_atoms_angstrom": {"O212": [0.74, -0.88, 0.38], "Hf261": [-1.26, -0.42, 0.3], "H262": [1.26, 0.42, -0.3], "O112": [-0.79, 0.65, -1.52], "O237": [-0.35, 0.86, 1.83], "O218": [1.65, 1.32, -0.52], "Ga20": [-0.27, 2.4, -0.99], "Ga15": [1.27, 1.83, 1.61], "Ga2": [2.07, -1.89, -0.24], "O113": [-1.22, -1.64, 2.03], "Hf144": [0.69, -0.86, 2.66], "O196": [-1.95, -2.16, -0.5], "O227": [-2.91, 0.6, 0.32], "O195": [2.36, 0.31, 2.03], "O82": [0.28, 3.21, 0.74], "O249": [2.71, -1.12, -1.81], "Ga8": [-1.25, 0.13, -3.27], "In23": [-0.53, -3.35, 0.96], "Ga5": [3.04, 0.91, -1.83], "O90": [1.2, -3.48, -0.43], "O91": [1.21, -2.75, 2.26], "O235": [-0.02, -1.27, -3.54], "O78": [3.58, -2.35, 0.7], "O119": [-2.66, -1.08, -3.65], "Zn51": [-3.64, -2.88, 0.52], "In26": [-4.58, 0.38, -0.88], "O211": [-3.63, 1.41, -2.62], "O253": [-0.96, 1.52, -4.46], "Hf143": [3.31, 0.72, 3.82], "Ga29": [-3.49, 3.15, -2.07], "O114": [-2.54, -4.25, 1.52], "O259": [0.05, -5.2, 1.74], "Hf147": [1.49, -4.48, 3.26], "Zn47": [-5.16, 0.95, -3.65]}}], "hydrogen's_vibrations_in_r²SCAN": {"charge": "+2", "stretches_with_only_that_bond's_atoms_moving_per_cm": [{"bond": "O218–H262", "length_angstrom": 1.002, "with_H": {"harmonic": 2961, "anharmonic_fundamental": 2533}, "with_D": {"harmonic": 2156, "anharmonic_fundamental": 1935}}], "harmonic_modes_of_its_H_with_all_other_atoms_held_per_cm": [937, 1324, 2873], "their_zero_point_energy_eV": {"H": 0.318, "D": 0.225}}, "higher_forms_with_the_passivant": {"charge +2": {"r²SCAN": [{"eV_higher": 0.04, "net_spin_moment_mu_B": 0, "new_bonds_angstrom": {"Zn42–O69": 2.03, "Zn57–O117": 2.06, "O64–Hf173": 2.58, "O73–Hf164": 2.47, "O112–Hf261": 2.17, "O113–Hf261": 2.12, "Hf171–O255": 2.51, "Hf178–O242": 2.15, "O196–Hf261": 2.04, "O212–Hf261": 2.06, "O218–H262": 1.0, "O227–Hf261": 1.94, "O237–Hf261": 2.18}, "broken_bonds_angstrom": {"Ga2–O91": 2.81, "Ga2–O195": 3.11, "Ga8–O211": 2.61, "Ga20–O218": 2.34, "In23–O212": 2.8, "In39–O181": 2.7, "Zn42–O112": 3.94, "Zn43–O69": 3.21, "Zn57–O237": 2.78, "Hf172–O242": 3.1}}, {"eV_higher": 0.44, "net_spin_moment_mu_B": 0, "new_bonds_angstrom": {"Zn42–O69": 1.98, "O73–Hf164": 2.66, "O112–Hf261": 2.42, "O112–H262": 0.97, "O113–Hf261": 2.07, "O136–Hf147": 2.57, "O196–Hf261": 2.04, "O212–Hf261": 2.04, "O227–Hf261": 1.93, "O237–Hf261": 2.12}, "broken_bonds_angstrom": {"Ga2–O91": 3.22, "Ga2–O195": 2.89, "In39–O181": 2.76, "Zn42–O112": 3.68, "Zn42–O249": 2.41, "Zn43–O69": 3.24, "Zn57–O237": 2.62}}, {"eV_higher": 0.59, "net_spin_moment_mu_B": 0, "new_bonds_angstrom": {"Ga20–O79": 2.05, "Zn42–O101": 2.08, "Zn51–O113": 2.05, "Zn51–O227": 2.25, "Zn57–O117": 2.05, "Zn58–O63": 2.14, "Zn58–O90": 2.27, "Zn60–O213": 2.01, "O64–Hf173": 2.27, "O73–Hf164": 2.66, "O112–Hf261": 2.08, "O112–H262": 0.97, "O137–Hf174": 2.28, "Hf171–O255": 2.57, "Hf178–O242": 2.11, "O196–Hf261": 2.3, "O197–Hf261": 2.14, "O212–Hf261": 2.04, "O218–Hf261": 2.73, "O227–Hf261": 1.99, "O237–Hf261": 2.11}, "broken_bonds_angstrom": {"Ga2–O91": 2.76, "Ga2–O195": 2.92, "Ga8–O211": 3.3, "Ga20–O112": 3.29, "In23–O114": 2.63, "In28–O90": 2.82, "Ga29–O197": 2.88, "Zn42–O112": 3.27, "Zn51–O114": 2.32, "Zn51–O209": 3.65, "Zn57–O237": 2.86, "Zn58–O79": 2.45, "O89–Hf173": 2.89, "O137–Hf170": 2.83, "Hf161–O213": 2.85, "Hf172–O242": 3.45}}, {"eV_higher": 0.76, "net_spin_moment_mu_B": 0, "new_bonds_angstrom": {"Zn51–O113": 2.06, "Zn57–O117": 1.95, "Zn60–O213": 1.96, "O64–Hf173": 2.24, "O112–Hf261": 1.94, "O136–Hf147": 2.76, "O137–Hf174": 2.31, "Hf171–O255": 2.59, "Hf178–O242": 2.11, "O196–Hf261": 2.2, "O197–Hf261": 2.14, "O212–Hf261": 2.04, "O227–Hf261": 1.99, "O237–Hf261": 2.43, "O237–H262": 0.97}, "broken_bonds_angstrom": {"Ga2–O91": 2.79, "Ga2–O195": 2.69, "Ga8–O211": 3.03, "Ga20–O112": 3.21, "In23–O114": 2.88, "Ga29–O197": 3.03, "Zn51–O209": 3.37, "Zn57–O237": 3.03, "O89–Hf173": 2.88, "Hf161–O213": 3.09, "Hf172–O242": 3.43}}, {"eV_higher": 0.88, "net_spin_moment_mu_B": 0, "new_bonds_angstrom": {"In25–O69": 2.37, "Zn51–O113": 2.03, "Zn57–O117": 2.03, "Zn60–O213": 1.95, "O64–Hf173": 2.28, "O73–Hf164": 2.65, "O112–Hf261": 1.97, "O137–Hf174": 2.3, "Hf171–O255": 2.5, "Hf178–O242": 2.11, "O196–Hf261": 2.2, "O197–Hf261": 2.32, "O197–H262": 0.97, "O212–Hf261": 2.02, "O227–Hf261": 2.0, "O237–Hf261": 2.16}, "broken_bonds_angstrom": {"Ga2–O91": 2.78, "Ga2–O195": 2.6, "Ga8–O211": 3.15, "Ga20–O112": 3.2, "Ga21–O197": 2.39, "In23–O114": 3.07, "In25–O116": 3.1, "Ga29–O197": 3.03, "Ga40–O123": 2.56, "Zn51–O209": 3.22, "Zn57–O237": 2.99, "Hf161–O213": 3.37, "Hf172–O242": 3.45}}, {"eV_higher": 1.08, "net_spin_moment_mu_B": 0, "new_bonds_angstrom": {"Ga8–O227": 1.97, "In34–O227": 2.4, "Zn42–O253": 2.06, "O90–Hf261": 2.18, "O112–Hf261": 2.15, "O196–Hf261": 1.97, "O212–Hf261": 2.04, "O212–H262": 1.07, "O218–H262": 1.38, "O227–Hf261": 2.17, "O235–Hf261": 2.07}, "broken_bonds_angstrom": {"Ga8–O235": 2.85, "Ga21–O227": 3.78, "In23–O212": 3.02, "In26–O211": 2.9, "In28–O90": 3.4, "In34–O196": 2.57, "Ga40–O123": 2.53, "Zn42–O249": 3.43}}]}}, "run_times": ["r²SCAN relaxation in our DFT code, 61 runs (260 to 261 atoms): 157 to 1,101 s each on 16 vCPUs (AMD EPYC, Intel Xeon).", "search of the defect's forms with the learned potential PET-MAD, 6 runs (260 to 261 atoms): 284 to 1,073 s each on 16 vCPUs (AMD EPYC, Intel Xeon).", "r²SCAN single point with a search for lower states in our DFT code, 8 runs (260 to 261 atoms): 175 to 295 s each on 32 vCPUs (AMD EPYC, Intel Xeon).", "r²SCAN rough single points on the proposed forms in our DFT code, 13 runs (260 to 261 atoms): 107 to 560 s each on 16 vCPUs (AMD EPYC, Intel Xeon).", "relaxations with a learned potential, and not DFT, 11 runs (260 to 261 atoms): 8 to 23 s each on one shared H100.", "HSE06 relaxation in our DFT code, 4 runs (260 to 261 atoms): 327 to 2,322 s each on 32 vCPUs (AMD EPYC).", "HSE06 single point with a search for lower states in our DFT code (260 atoms): 1,134 s on 32 vCPUs (AMD EPYC).", "HSE06 relaxation in our DFT code, 5 runs (260 to 261 atoms): 25 to 84 s each on one H200.", "HSE06 single point with a search for lower states in our DFT code, 4 runs (260 to 261 atoms): 58 to 62 s each on one H200.", "HISS single point with a search for lower states in our DFT code, 2 runs (260 to 261 atoms): 82 to 88 s each on one H200.", "HISS single point with a search for lower states in our DFT code (260 atoms): 1,857 s on 32 vCPUs (Intel Xeon).", "TASK single point with a search for lower states in our DFT code, 2 runs (260 atoms): 219 to 258 s each on 32 vCPUs (AMD EPYC, Intel Xeon).", "r²SCAN displacements of hydrogen in our DFT code (261 atoms): 831 s on 16 vCPUs (AMD EPYC).", "HSE06 relaxation in our DFT code (261 atoms): 22 s on one H100.", "HSE06 single point with a search for lower states in our DFT code (261 atoms): 66 s on one H100."]}